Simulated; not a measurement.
{"formula": "BiFeO4", "space_group": "Cmmm", "property": "electric field gradients and quadrupole couplings", "method": {"name": "r²SCAN+U (U = 2.5 eV on Fe)", "program": "dft", "known_error": "In our tests on 74 crystals, none a known magnet or with a U, 83 quadrupole couplings lay typically 10% from the measured ones, but small ones can be far off, and in four salts with nearly degenerate d orbitals Fe's Mössbauer splittings were mostly 1.6 to 3 times too large."}, "notes": ["The gradients are for atoms at rest. Vzz is the tensor's principal value of largest size. A coupling is the size of eQVzz/h, for the isotope's tabulated quadrupole moment Q (Stone, IAEA, INDC(NDS)-0833, 2021, and for Bi arXiv:2503.19488). A site's number counts its element's sites in the structure's order. The gradients are calculated with harder PAW data than usual, which can change the gradients at elements other than Bi by about a tenth.", "Spin–orbit coupling is left out, which can move the gradients at and beside Bi. In our tests it moved some heavy elements' by next to nothing, and Bi's in Bi₂Se₃ by over half.", "The gradients are those of the magnetic state, whose order, uneven filling of the orbitals or slight distortion can give a site a gradient or an asymmetry that the structure's symmetry forbids. Where it makes a site's atoms differ, the largest is given. An NQR line leaves out the hyperfine field of that order, which would split it.", "The remaining notes are on the crystal's structure and ground state.", "In our tests on oxides, the gap in r²SCAN with a U missed measured ones by 0.5 eV on average, and was about as often too wide as too narrow.", "r²SCAN+U can choose the wrong magnetic order, or give one to a crystal that really has none."], "caution": "Some of these results are doubtful; see the notes after them.", "values": {"sites": {"Bi": {"Vzz_1e21_V_per_m2": 22.8, "asymmetry": 0.81, "Vzz_axis": "along b", "isotope": "209Bi", "quadrupole_coupling_size_MHz": 232, "highest_NQR_line_MHz": 36.6}, "Fe": {"Vzz_1e21_V_per_m2": 3.26, "asymmetry": 0.84}, "O1": {"Vzz_1e21_V_per_m2": 10.7, "asymmetry": 0.9, "isotope": "17O", "quadrupole_coupling_size_MHz": 6.63, "highest_NQR_line_MHz": 1.78}, "O2": {"Vzz_1e21_V_per_m2": -12.2, "asymmetry": 0.25, "isotope": "17O", "quadrupole_coupling_size_MHz": 7.56, "highest_NQR_line_MHz": 2.24}}}, "structure": {"cell": {"a": 6.603, "b": 6.774, "c": 3.243}, "sites": [["Bi", "2a", 0, 0, 0], ["Fe", "2c", 0.5, 0, 0.5], ["O", "4g", 0.3143, 0, 0], ["O", "4j", 0, 0.203, 0.5]], "relaxed_in": "r²SCAN+U (U = 2.5 eV on Fe)", "starting_structure": "a calculated one from the Alexandria database"}, "ground_state": {"method": "r²SCAN+U", "program": "dft", "energy_above_hull_meV_per_atom": 42, "magnetic_order": "antiferromagnetic"}, "notes_on_the_results": {"notes": ["By Löwdin's projections, Bi's p orbital along the axis of Vzz holds 0.54 electrons, and the two across it 0.56 each on average. These counts move charge from anions to cations, so they compare only between sites with like neighbours, and to about 0.03 electron. In our tests an imbalance of under 0.2 electron followed the gradient poorly.", "Where the asymmetry is near 1, Vzz's sign and axis say little."]}, "run_times": {"this_property": ["r²SCAN+U single point with electric field gradients (12 atoms, 256 k-points, spin-polarised, 800 eV cutoff): 23 s on 16 vCPUs (AMD EPYC).", "r²SCAN+U single point (12 atoms, 256 k-points, spin-polarised): 20 s on 16 vCPUs (AMD EPYC).", "Together these used 11 vCPU-minutes."]}}